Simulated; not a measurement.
{"formula": "TlBa2CuHgO5", "space_group": "I4mm", "property": "electronic permittivity and Born charges", "method": {"name": "HSE06 perturbation theory, with the ions held, on the structure from r²SCAN, in its magnetic order and averaged over that order's domains", "program": "dft", "known_error": "In our tests of HSE06 on 15 magnetic insulators, beside four in which it gave no value or didn't finish, the electronic permittivity was typically 6% from the measured one, and no crystal's mean error was much over 10%, except in two compounds of Eu, whose values were 20 and 51% too high."}, "notes": ["HSE06, or a U, can also open a gap in a crystal that is really a metal, and an insulator's response then doesn't apply to it.", "The indices and the reflectance, at normal incidence, hold well below the gap and above the vibrations, and the polarisability is by Clausius and Mossotti's relation. A single permittivity is a mean over directions, and the single index and the reflectance follow from the mean electronic permittivity. The principal indices are listed lowest first, and the birefringence is their spread.", "Tensors have x along a and y in the plane of a and b, and a Born tensor is that of the atom at its site's listed position, with a row for each direction of the field. An element's sites are numbered in the structure's order.", "The structure's stability wasn't tested in HSE06.", "The remaining notes are on the crystal's structure and ground state.", "r²SCAN binds monovalent Cu in oxides too weakly against divalent Cu and the metal, by about 0.1 eV for each Cu atom in our test against measurement. So it makes Cu₂O unstable against CuO and Cu, though the real one is stable.", "Without a U, r²SCAN can turn an insulating oxide or halide with moments into a metal.", "r²SCAN can give a metal moments that are too large, or that the real one lacks, and can choose the wrong order."], "caution": "Some of these results are doubtful; see the notes after them.", "structure": {"cell": {"a": 3.933, "c": 22.804}, "sites": [["Tl", "2a", 0, 0, 0], ["Ba", "2a", 0, 0, 0.2192], ["Ba", "2a", 0, 0, 0.3855], ["Cu", "2a", 0, 0, 0.8101], ["Hg", "2a", 0, 0, 0.5937], ["O", "2a", 0, 0, 0.506], ["O", "2a", 0, 0, 0.6801], ["O", "2a", 0, 0, 0.9012], ["O", "4b", 0, 0.5, 0.3004]], "relaxed_in": "r²SCAN", "starting_structure": "a calculated one from the Materials Project"}, "values": {"electronic_permittivity": 6.93, "refractive_index": 2.63, "principal_refractive_indices": [2.573, 2.573, 2.747], "birefringence": 0.173, "reflectance_below_the_gap": 0.202, "electronic_polarisability_Å3_per_formula_unit": 28.0, "electronic_permittivity_tensor": [[6.62, 0, 0], [0, 6.62, 0], [0, 0, 7.55]], "born_charges_e": [{"site": "Tl", "mean": 1.42, "tensor": [[2.48, 0, 0], [0, 2.48, 0], [0, 0, -0.7]]}, {"site": "Ba1", "mean": 3.36, "tensor": [[2.62, 0, 0], [0, 2.62, 0], [0, 0, 4.85]]}, {"site": "Ba2", "mean": 2.09, "tensor": [[2.75, 0, 0], [0, 2.75, 0], [0, 0, 0.77]]}, {"site": "Cu", "mean": 2.29, "tensor": [[3.76, 0, 0], [0, 3.76, 0], [0, 0, -0.65]]}, {"site": "Hg", "mean": 1.69, "tensor": [[0.4, 0, 0], [0, 0.4, 0], [0, 0, 4.28]]}, {"site": "O1", "mean": -2.42, "tensor": [[-2.78, 0, 0], [0, -2.78, 0], [0, 0, -1.7]]}, {"site": "O2", "mean": -2.45, "tensor": [[-1.53, 0, 0], [0, -1.53, 0], [0, 0, -4.28]]}, {"site": "O3", "mean": -0.58, "tensor": [[-1.55, 0, 0], [0, -1.55, 0], [0, 0, 1.38]]}, {"site": "O4", "mean": -2.71, "tensor": [[-4.29, 0, 0], [0, -1.85, 0], [0, 0, -1.98]]}]}, "ground_state": {"method": "r²SCAN", "program": "dft", "energy_above_hull_meV_per_atom": 62, "magnetic_order": "antiferromagnetic"}, "notes_on_the_results": {"notes": ["Those differ slightly, which adds to the error of any difference between the runs, and can by itself fail a check.", "The field's first k-mesh was too coarse, so HSE06's response is from a finer one.", "The crystal has no gap in r²SCAN, and a separate run found one of 0.61 eV in HSE06. Spin–orbit coupling, which is left out, may narrow or close this gap. In our tests on 202 insulators with thallium, it took 0.15 eV off the gap in the median, and up to 1.0.", "Where the gap without exact exchange is narrow or closed, as it is here, HSE06's electronic permittivity can be far off.", "The remaining notes are on the crystal's structure and ground state.", "Against the structure on which the magnetic orders were first compared, the lowest one's relaxation strains the crystal by up to 2.3% and shifts atoms by up to 0.12 Å."]}, "run_times": {"this_property": ["HSE06 single point (20 atoms, 20 k-points, spin-polarised): 33 s on 16 vCPUs (AMD EPYC).", "HSE06 DFPT permittivity and Born charges with their ground state (20 atoms, 20 k-points, spin-polarised): 45 min on 32 vCPUs (AMD EPYC).", "PBEsol+U single point, 4 runs (20 atoms, spin-polarised): from 10 s (24 k-points, light settings) to 17 s (32 k-points) on 4 vCPUs (AMD EPYC), summing to 54 s.", "PBEsol+U single point (20 atoms, 270 k-points, spin-polarised): 29 s on 16 vCPUs (AMD EPYC).", "PBEsol+U search for the lowest filling of the orbitals, 2 runs (20 atoms, 9 k-points, spin-polarised, light settings): 12 to 14 s each on 4 vCPUs (AMD EPYC).", "PBEsol+U single point with band energies (20 atoms, 270 k-points, bands at 116 k-points, spin-polarised): 64 s on 16 vCPUs (AMD EPYC).", "HSE06 DFPT permittivity and Born charges with their ground state (20 atoms, 100 k-points, further k-points of its own for the field's response, spin-polarised): 26 min on 32 vCPUs (AMD EPYC).", "Together these used 39 vCPU-hours."]}}